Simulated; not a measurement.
{"formula": "Ti3As", "space_group": "P4_2/n", "property": "magnetic ground state among collinear orders", "method": {"name": "r²SCAN", "program": "dft", "known_error": "On metals with no moment on V to Ni or in an f shell in our tests, it told rightly whether a magnet has a net moment or is an antiferromagnet in 4 of 7, gave moments to 7 of 18 that have no magnetic order, and made weak magnets' moments several times too large. Its competing phases and elements may have used one too. Put on one zero, their energies agreed within 0.13 meV per atom in nine of ten, but about one magnetic run in fifty ended in another state."}, "notes": ["The moments are spins alone, and a site's is that within a sphere whose radius is about 0.4 of its atom's shortest bond.", "A label such as Ti1 counts that element's sites, in the structure's order."], "caution": "Some of these results are doubtful; see the notes after them.", "structure": {"origin_choice": 2, "cell": {"a": 10.135, "c": 5.109}, "sites": [["Ti", "8g", 0.0345, 0.5681, 0.2438], ["Ti", "8g", 0.1066, 0.2219, 0.0367], ["Ti", "8g", 0.145, 0.6675, 0.7123], ["As", "8g", 0.0449, 0.2087, 0.5383]], "relaxed_in": "r²SCAN", "starting_structure": "a calculated one from the Materials Project"}, "values": {"magnetic_order": "antiferromagnetic", "kind_of_order_is_decided_in_this_method": true, "net_moment_μB_per_formula_unit": 0.0, "site_moments_μB": {"Ti1": [0.06, -0.06], "Ti2": [0.09, -0.09], "Ti3": [0.46, -0.46]}, "list_of_orders": [{"order": "the ground state's order (spins opposed in all of the other Ti3–Ti3 pairs at 3.18 Å)", "energy_meV_per_magnetic_atom": -11.9}, {"order": "spins opposed in all of the Ti1–Ti1 pairs at 2.92 Å and all of the other Ti3–Ti3 pairs at 3.18 Å", "energy_meV_per_magnetic_atom": -9.6}, {"order": "no moments", "energy_meV_per_magnetic_atom": 0}]}, "ground_state": {"method": "r²SCAN", "program": "dft", "energy_above_hull_meV_per_atom": 0}, "notes_on_the_results": {"notes": ["By their coarse meshes of k-points, the list's energies can be several meV off.", "Spins are parallel out to 2.71 Å, and opposed in all of the Ti3–Ti3 pairs at 3.19 Å. Only some starts reach its moments, and DFT often gives such a metal moments that the real one lacks, so this one's may not be real.", "This is the lowest state found from 15 collinear starts. The list's distances and energies, per magnetic atom, are from rougher runs with fewer k-points, on the structure relaxed from parallel spins. With the two compared states relaxed and with the full k-points, this state lies 12.9 meV per magnetic atom below the state without moments. The atoms that count as magnetic here are 1/3 of the Ti."]}}